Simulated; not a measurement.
{"formula": "CeZnF6", "space_group": "R-3", "property": "band gap", "method": {"name": "HSE06, without phonons or spin–orbit coupling, but for the values that name the coupling", "program": "dft", "known_error": "In our three tests on gaps that end in an empty f level, HSE06 without spin–orbit coupling lay 0 to 1.1 eV above the measured optical gap."}, "notes": ["The change that spin–orbit coupling makes to the gap is from HSE06 made self-consistent with it.", "Coordinates of k are in the reciprocal axes of the conventional cell."], "caution": "The crystal's structure or ground state is in some doubt; see the notes after the results.", "structure": {"cell": {"a": 5.422, "c": 14.686}, "sites": [["Ce", "3a", 0, 0, 0], ["Zn", "3b", 0, 0, 0.5], ["F", "18f", 0.0157, 0.3868, 0.2471]], "relaxed_in": "r²SCAN", "starting_structure": "a calculated one, made by putting other elements into a structure from the Materials Project or the Crystallography Open Database and relaxing it with the learned potential PET-OMat"}, "values": {"band_gap_eV": 4.54, "gap_type": "direct", "valence_top_at": "zone-boundary point k = (0.5, 0, 0.5)", "conduction_bottom_at": "zone-boundary point k = (0.5, 0, 0.5)", "least_direct_gap_eV": 4.54, "band_gap_with_spin_orbit_eV": 4.4, "valence_top_with_spin_orbit_at": "zone-boundary point k = (0, 0, 1.5)", "conduction_bottom_with_spin_orbit_at": "zone-boundary point k = (0, 0, 1.5)", "least_direct_gap_with_spin_orbit_eV": 4.4}, "ground_state": {"method": "r²SCAN", "program": "dft", "energy_above_hull_meV_per_atom": 37, "band_gap_eV": 2.44, "magnetic_order": "none"}, "notes_on_the_results": {"notes": ["The remaining notes are on the crystal's structure and ground state.", "The crystal's relaxation moved far from the starting structure."]}, "run_times": {"this_property": ["HSE06 single point with band energies (8 atoms, 98 k-points, bands at 3 k-points): 37 s on 16 vCPUs (AMD EPYC).", "r²SCAN+SOC single point with band energies (8 atoms, 4×4×4 k-mesh, with a search for the band edges over many further k-points): 85 s on 4 vCPUs (Intel Xeon 6975P-C).", "HSE06+SOC single point with band energies (8 atoms, 98 k-points, bands at 2 k-points): 94 s on 16 vCPUs (AMD EPYC).", "Together these used 41 vCPU-minutes."]}}